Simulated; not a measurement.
{"formula": "CsKCoBr4", "space_group": "P2_1/m", "property": "refractive index and optical absorption", "method": {"name": "r²SCAN+U+rVV10 by independent particles, moved to HSE06's gap, without excitons, local fields, phonons or spin–orbit coupling", "program": "dft", "known_error": "We have no test on magnets, and in our tests on 54 other crystals with direct gaps over 1.2 eV, it missed the refractive index measured below the gap by 3% on average."}, "notes": ["In a magnet one shift for all transitions is crude, and those within an ion's own shell, which colour many such crystals, are missing.", "The onsets share the error of HSE06's gap. In our tests on 44 magnetic insulators of 3d metals, HSE06 missed the measured gap, mostly an edge of absorption, by 0.7 eV on average, and was usually too wide.", "The remaining notes are on the crystal's structure and ground state.", "In our tests on five chlorides and bromides, the gap in r²SCAN with a U was up to 1.5 eV too narrow.", "r²SCAN+U+rVV10 can choose the wrong magnetic order, or give one to a crystal that really has none."], "values": {"refractive_index_at_long_wavelengths": 1.73, "electronic_permittivity": 2.99, "refractive_index_at_589_nm": 1.76, "refractive_index_at_589_nm_by_polarisation": {"nearly perpendicular to the bc plane": 1.75, "nearly perpendicular to the ac plane": 1.76, "at 10° from c": 1.77}, "birefringence_at_long_wavelengths": 0.017, "birefringence_at_589_nm": 0.018, "abbe_number": 31, "onset_of_direct_absorption_at_1_per_μm_eV": 4.24, "onset_above_band_gap_eV": 0.05, "onset_of_direct_absorption_at_10_per_μm_eV": 4.4, "direct_absorption_at_589_nm_per_μm": 0, "efficiency_of_an_ideal_solar_cell_0.5_μm_thick_by_direct_absorption_percent": 0.0}, "structure": {"cell": {"a": 6.683, "b": 7.49, "c": 10.308, "beta": 112.81}, "sites": [["Cs", "2e", 0.1805, 0.25, 0.4088], ["K", "2e", 0.3037, 0.25, 0.9668], ["Co", "2e", 0.6746, 0.25, 0.7904], ["Br", "2e", 0.8719, 0.25, 0.0427], ["Br", "2e", 0.8909, 0.25, 0.6518], ["Br", "4f", 0.4463, -0.01, 0.7376]], "relaxed_in": "r²SCAN+U+rVV10 (U = 2.3 eV on Co)", "starting_structure": "a calculated one from the Alexandria database"}, "ground_state": {"method": "r²SCAN+U+rVV10", "program": "dft", "energy_above_hull_meV_per_atom": 1, "magnetic_order": "antiferromagnetic"}, "notes_on_the_results": {"notes": ["Every transition is moved up by 0.95 eV, which makes the least direct gap 4.20 eV, as in HSE06. That is also its band gap, to within 0.02 eV.", "The transition across r²SCAN+U+rVV10's least direct gap is forbidden or nearly so: its Kane energy 2|p|²/m is under 0.01 eV. The first transition at that point whose mean Kane energy is 1 eV or more lies 2.22 eV higher.", "Some polarisation reaches 1 per μm at 4.23 eV, and at 4.32 eV all of them do, a spread of 0.10 eV. The first polarisation lies at 18° from b and the last at 31° from c, 80° apart.", "Up to 11 eV, the mean ε₂, smoothed by 0.1 eV, has peaks of 0.84 at 5.0 eV, 0.99 at 6.4 eV, 2.7 at 7.5 eV and 4.1 at 9.6 eV."]}, "run_times": {"this_property": ["HSE06 single point with band energies (28 atoms, 9 k-points, bands at 8 k-points, spin-polarised): 86 s on 32 vCPUs (Intel Xeon).", "r²SCAN+U+rVV10 single point with independent-particle optics (28 atoms, 48 k-points, 24-point k-mesh for the optics, 308 bands, k·p interpolation between the k-points, spin-polarised): 5.4 min on 16 vCPUs (Intel Xeon).", "r²SCAN+U+rVV10 single point with independent-particle optics (28 atoms, 48 k-points, 1 k-point for the optics, 86 empty bands, spin-polarised): 3.5 min on 16 vCPUs (Intel Xeon).", "Together these used 3.1 vCPU-hours."]}}